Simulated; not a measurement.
{"formula": "KBaBiPoO6", "space_group": "P2_1/m", "property": "electric field gradients and quadrupole couplings", "method": {"name": "r²SCAN", "program": "dft", "known_error": "In our tests on 74 crystals, 83 quadrupole couplings of various elements lay typically 10% from the measured ones, and within 25% four times in five, though small ones can be far off."}, "notes": ["Spin–orbit coupling is left out, which can move the gradients at and beside Bi and Po. In our tests it moved some heavy elements' by next to nothing, and Bi's in Bi₂Se₃ by over half.", "The remaining notes are on the crystal's structure and ground state.", "Nearly all the compounds of Po from which the hull is built are copies of like elements' compounds, so a missing competing phase is likelier than usual."], "caution": "Some of these results are doubtful; see the notes after them.", "values": {"sites": null}, "structure": {"cell": {"a": 6.116, "b": 6.099, "c": 8.642, "beta": 89.98}, "sites": [["K", "2e", 0.2438, 0.25, 0.4996], ["Ba", "2e", 0.2455, 0.25, 0.0002], ["Bi", "2e", 0.7481, 0.25, 0.2587], ["Po", "2e", 0.7485, 0.25, 0.7525], ["O", "2e", 0.7142, 0.25, 0.5168], ["O", "2e", 0.7824, 0.25, 0.9952], ["O", "4f", 0.0119, 0.5094, 0.2507], ["O", "4f", 0.4901, 0.5103, 0.2169]], "relaxed_in": "r²SCAN", "starting_structure": "a guess, made by putting other elements into another crystal's structure, with its cell estimated from like compounds, by learned potentials and a fit to DFT's volumes"}, "ground_state": {"method": "r²SCAN", "program": "dft", "energy_above_hull_meV_per_atom": 6, "magnetic_order": "none"}, "notes_on_the_results": {"notes": ["The gradients are for atoms at rest. Vzz is the tensor's principal value of largest size, in 10²¹ V/m², and η its asymmetry. C_Q is the size of eQVzz/h, for ²⁰⁹Bi, which has spin 9/2 and Q = −422 mb (arXiv:2503.19488). A site's number counts its element's sites in the structure's order. None is given as a value, since a gradient at Bi didn't settle.", "The gradient at Bi didn't settle, since its Vzz of about +0.58 changes by 0.46 on a coarser mesh of k-points.", "Vzz at other sites: K +0.53, Ba −1.61, Po −1.53, O1 +15.2, O2 +13.0, O3 +14.0, O4 +13.2.", "At another element's site that isn't called unsure, a coarser mesh of k-points may change the gradient by up to a quarter, or by 0.04 × 10²¹ V/m² where it is small.", "The remaining notes are on the crystal's structure and ground state.", "The crystal lies 6 meV per atom above another structure of this formula, one built by analogy with a form of KBaCeBiO₆, in space group P4_2/mmc.", "The ground state's bands, in r²SCAN, touch or overlap only slightly, and that functional can close a real gap."]}, "run_times": {"this_property": ["r²SCAN single point with electric field gradients, 2 runs (20 atoms, 800 eV cutoff): 54 s (280 k-points) and 2.1 min (576 k-points) on 16 vCPUs (Intel Xeon)."]}}